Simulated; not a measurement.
{"material": "amorphous La₀.₉Al₀.₁O₁.₅ on 3C-SiC", "family": "amorphous insulators on silicon, germanium and other cubic channels", "design": {"channel": "3C-SiC", "host": "La", "guest": "Al", "share": 0.1, "nitrogen": 0}, "what": "one periodic stack of amorphous La₀.₉Al₀.₁O₁.₅ and 3C-SiC(001), with two interfaces", "formula": "Al3La27C60O65Si70", "method": "A stack is periodic, with two abrupt interfaces on 3C-SiC(001), and has no native oxide, interlayer, hydrogen or fixed charge. Both of the channel's faces end in Si. The insulator has just enough extra anions to take the electrons of the faces' cut bonds. The insulator was melted and quenched between the faces by the learned potential PET-MAD, with every mass set to 25 u, under restraints that keep the channel whole, its back bonds free of anions, the anions apart and the film unpolarised. Then r²SCAN relaxed it for up to about eight steps at one k-point, with the channel's inner planes held, and lined up the two sides by the potentials at their atoms. The insulator's edges are medians over 6 cells of the glass alone, which PET-MAD quenched and r²SCAN relaxed. They are from PBE0 with 1/ε∞ of exact exchange, in one snapshot of PET-MAD's zero-point and 300 K vibrations. The channel's edges are HSE06's at r²SCAN's lattice, with the valence edge raised as spin–orbit coupling raises r²SCAN's. The code is our DFT code, but for the channel's lattice and spin–orbit shift and the glass's ε∞, which are VASP's.", "check_against_measurements": {"summary": "This method failed its check, against internal photoemission from one group on 12 channels and photoemission from seven groups on silicon. Between channels, a change in the insulator's conduction edge over the channel's valence edge was 0.68 eV off (root mean square), where 0.5 was allowed and predicting no change gives 0.70. A change of insulator was 0.69 eV off for electrons, against 0.64, and 0.87 for holes, against 0.92. Without silica, both were about twice as far off as predicting no change. Against internal photoemission, the conduction edges of insulators other than silica lay 0.5 eV too low on silicon, on average, and 0.5 eV too high on germanium. Barriers for holes were 0.7 eV too high on average, and Al₂O₃'s and HfO₂'s on silicon 0.9 to 2.3 eV too high. Nine of the alloy channels weren't compared, SiGe among them. The channel's gap, which the barrier for electrons subtracts, is unchecked, as are the density, the permittivity and the bonds.", "properties": {}}, "caveats": ["The potential feels no long-range field, and it sets where the ions near the interface end up, and so the interface's dipole. Melting eight pairs again in r²SCAN moved their mean barriers by up to 0.7 eV, and the standard errors leave that out.", "A stack has a gap if r²SCAN gives it over 0.3 eV at its one k-point. The others are averaged in, and the mean is unsound if they are the majority.", "By our own rule, a cell is partly crystallised if its cations' strongest Bragg peak is over half a perfect crystal's. Glassy ones have 0.15 to 0.4 of it, and some lie between.", "The hybrid's gaps of these glasses can miss those of real films by about 2 eV either way. Silica's is 9.9 eV against a measured 8.9 (Afanas'ev and Stesmans, 2000)."], "this_stack": {"electron_barrier_ev": 3.235, "hole_barrier_ev": -0.177, "r2scan_gap_at_one_k_point_ev": 1.715}, "mean_of_all_stacks": {"electron_barrier_ev": 2.943, "hole_barrier_ev": 0.115, "percent_with_a_gap": 100.0}, "partly_crystallised": false, "strongest_bragg_peak_of_the_cations": 0.438, "mean_atom_of_the_channel_faces": {"bonds_to_insulator_anions": 2.0, "bonds_to_insulator_cations": 0.0, "bonds_along_the_face": 0.0, "share_with_under_four_bonds": 0.0}, "largest_force_left_ev_angstrom": 0.137, "quench_ps": 13.8, "structure_from_learned_potential": {"lattice_angstrom": [[8.708, 4.354, 0.0], [-4.354, 8.708, 0.0], [0.0, 0.0, 32.144]], "sites_fractional": [["Si", 0.0161, 0.0059, 0.4016], ["Si", 0.3019, 0.1013, 0.4049], ["Si", 0.1666, 0.3882, 0.4071], ["Si", 0.5262, 0.5138, 0.4154], ["Si", 0.3688, 0.7996, 0.4132], ["Si", 0.734, 0.905, 0.413], ["Si", 0.5964, 0.2003, 0.4048], ["Si", 0.8832, 0.2959, 0.3995], ["Si", 0.8149, 0.6049, 0.4012], ["Si", 0.0894, 0.6939, 0.401], ["C", 0.2445, 0.2501, 0.3732], ["C", 0.3477, 0.9473, 0.3739], ["C", 0.4496, 0.6534, 0.3794], ["C", 0.5476, 0.357, 0.3759], ["C", 0.6533, 0.0451, 0.3758], ["C", 0.7567, 0.7584, 0.3732], ["C", 0.8483, 0.4507, 0.3692], ["C", 0.9497, 0.1492, 0.3696], ["C", 0.0523, 0.8505, 0.3701], ["C", 0.1438, 0.5423, 0.3718], ["Si", 0.1004, 0.2002, 0.3369], ["Si", 0.203, 0.8999, 0.3374], ["Si", 0.3022, 0.5976, 0.3406], ["Si", 0.3979, 0.3039, 0.3399], ["Si", 0.5012, 0.9959, 0.3401], ["Si", 0.5988, 0.7045, 0.341], ["Si", 0.6947, 0.4013, 0.3379], ["Si", 0.7974, 0.0968, 0.3379], ["Si", 0.9007, 0.8026, 0.3371], ["Si", 0.999, 0.4983, 0.3362], ["C", 0.15, 0.05, 0.3048], ["C", 0.45, 0.15, 0.3048], ["C", 0.35, 0.45, 0.3048], ["C", 0.65, 0.55, 0.3048], ["C", 0.55, 0.85, 0.3048], ["C", 0.85, 0.95, 0.3048], ["C", 0.75, 0.25, 0.3048], ["C", 0.05, 0.35, 0.3048], ["C", 0.95, 0.65, 0.3048], ["C", 0.25, 0.75, 0.3048], ["Si", 0.0, 0.0, 0.2709], ["Si", 0.3, 0.1, 0.2709], ["Si", 0.2, 0.4, 0.2709], ["Si", 0.5, 0.5, 0.2709], ["Si", 0.4, 0.8, 0.2709], ["Si", 0.7, 0.9, 0.2709], ["Si", 0.6, 0.2, 0.2709], ["Si", 0.9, 0.3, 0.2709], ["Si", 0.8, 0.6, 0.2709], ["Si", 0.1, 0.7, 0.2709], ["C", 0.25, 0.25, 0.2371], ["C", 0.35, 0.95, 0.2371], ["C", 0.45, 0.65, 0.2371], ["C", 0.55, 0.35, 0.2371], ["C", 0.65, 0.05, 0.2371], ["C", 0.75, 0.75, 0.2371], ["C", 0.85, 0.45, 0.2371], ["C", 0.95, 0.15, 0.2371], ["C", 0.05, 0.85, 0.2371], ["C", 0.15, 0.55, 0.2371], ["Si", 0.1, 0.2, 0.2032], ["Si", 0.2, 0.9, 0.2032], ["Si", 0.3, 0.6, 0.2032], ["Si", 0.4, 0.3, 0.2032], ["Si", 0.5, 1.0, 0.2032], ["Si", 0.6, 0.7, 0.2032], ["Si", 0.7, 0.4, 0.2032], ["Si", 0.8, 0.1, 0.2032], ["Si", 0.9, 0.8, 0.2032], ["Si", 1.0, 0.5, 0.2032], ["C", 0.15, 0.05, 0.1693], ["C", 0.45, 0.15, 0.1693], ["C", 0.35, 0.45, 0.1693], ["C", 0.65, 0.55, 0.1693], ["C", 0.55, 0.85, 0.1693], ["C", 0.85, 0.95, 0.1693], ["C", 0.75, 0.25, 0.1693], ["C", 0.05, 0.35, 0.1693], ["C", 0.95, 0.65, 0.1693], ["C", 0.25, 0.75, 0.1693], ["Si", 0.0, 0.0, 0.1355], ["Si", 0.3, 0.1, 0.1355], ["Si", 0.2, 0.4, 0.1355], ["Si", 0.5, 0.5, 0.1355], ["Si", 0.4, 0.8, 0.1355], ["Si", 0.7, 0.9, 0.1355], ["Si", 0.6, 0.2, 0.1355], ["Si", 0.9, 0.3, 0.1355], ["Si", 0.8, 0.6, 0.1355], ["Si", 0.1, 0.7, 0.1355], ["C", 0.25, 0.25, 0.1016], ["C", 0.35, 0.95, 0.1016], ["C", 0.45, 0.65, 0.1016], ["C", 0.55, 0.35, 0.1016], ["C", 0.65, 0.05, 0.1016], ["C", 0.75, 0.75, 0.1016], ["C", 0.85, 0.45, 0.1016], ["C", 0.95, 0.15, 0.1016], ["C", 0.05, 0.85, 0.1016], ["C", 0.15, 0.55, 0.1016], ["Si", 0.0996, 0.2015, 0.0682], ["Si", 0.2037, 0.9026, 0.0665], ["Si", 0.3007, 0.6022, 0.0686], ["Si", 0.3999, 0.2987, 0.0693], ["Si", 0.4957, 0.9971, 0.0661], ["Si", 0.598, 0.6993, 0.0674], ["Si", 0.7019, 0.3964, 0.0691], ["Si", 0.8001, 0.0986, 0.0683], ["Si", 0.8998, 0.8015, 0.0685], ["Si", 0.9989, 0.5024, 0.069], ["C", 0.1523, 0.0565, 0.0322], ["C", 0.4478, 0.153, 0.0339], ["C", 0.3499, 0.45, 0.0359], ["C", 0.6532, 0.5447, 0.0355], ["C", 0.5426, 0.8433, 0.0291], ["C", 0.8494, 0.9489, 0.0334], ["C", 0.7508, 0.2477, 0.034], ["C", 0.0465, 0.3548, 0.0347], ["C", 0.9511, 0.6525, 0.0341], ["C", 0.2534, 0.7488, 0.0322], ["Si", 0.9997, 0.0044, 0.0013], ["Si", 0.2953, 0.1324, 0.998], ["Si", 0.1948, 0.4145, 0.0042], ["Si", 0.5068, 0.4788, 0.0046], ["Si", 0.3977, 0.7635, 0.9916], ["Si", 0.699, 0.8972, 0.0005], ["Si", 0.6013, 0.1914, 0.0018], ["Si", 0.8995, 0.3002, 0.0016], ["Si", 0.8013, 0.5987, 0.0034], ["Si", 0.0992, 0.7086, 0.0014], ["La", 0.3457, 0.7805, 0.7125], ["O", 0.4607, 0.4539, 0.8887], ["O", 0.8452, 0.1351, 0.6975], ["O", 0.9993, 0.0381, 0.5352], ["O", 0.2401, 0.2827, 0.9763], ["La", 0.3723, 0.7602, 0.5844], ["O", 0.4529, 0.3569, 0.6243], ["O", 0.5808, 0.2991, 0.7046], ["La", 0.2613, 0.5655, 0.8989], ["La", 0.902, 0.2453, 0.5019], ["O", 0.3965, 0.23, 0.5389], ["La", 0.8076, 0.9606, 0.5793], ["La", 0.6263, 0.5082, 0.6669], ["O", 0.1474, 0.558, 0.9765], ["O", 0.6726, 0.8628, 0.457], ["O", 0.5562, 0.3397, 0.9774], ["La", 0.9498, 0.2571, 0.8346], ["O", 0.4802, 0.5113, 0.4632], ["La", 0.7743, 0.5999, 0.7916], ["O", 0.9999, 0.1941, 0.6239], ["La", 0.1858, 0.1364, 0.5696], ["La", 0.2607, 0.9757, 0.8957], ["O", 0.7506, 0.7425, 0.9763], ["O", 0.3931, 0.3328, 0.7975], ["La", 0.0829, 0.0363, 0.6749], ["La", 0.4724, 0.1316, 0.6463], ["O", 0.0744, 0.5621, 0.6365], ["O", 0.5821, 0.8641, 0.5558], ["O", 0.8793, 0.8898, 0.6471], ["O", 0.1069, 0.8388, 0.7151], ["La", 0.0947, 0.8344, 0.5052], ["O", 0.9368, 0.0581, 0.7809], ["O", 0.6529, 0.0469, 0.9772], ["O", 0.4224, 0.6694, 0.7709], ["Al", 0.7523, 0.2679, 0.7292], ["O", 0.2503, 0.414, 0.4473], ["O", 0.2769, 0.2034, 0.6894], ["La", 0.4876, 0.8371, 0.8193], ["La", 0.9823, 0.6306, 0.7003], ["O", 0.7055, 0.1766, 0.6192], ["O", 0.468, 0.6092, 0.9752], ["La", 0.551, 0.257, 0.8492], ["O", 0.2831, 0.9382, 0.5361], ["O", 0.0949, 0.059, 0.8536], ["O", 0.4498, 0.1508, 0.4306], ["La", 0.6122, 0.3468, 0.5658], ["O", 0.7597, 0.4111, 0.8606], ["O", 0.9521, 0.6514, 0.429], ["O", 0.2024, 0.5409, 0.7205], ["O", 0.8481, 0.4521, 0.977], ["O", 0.4426, 0.0451, 0.8568], ["O", 0.5107, 0.9606, 0.6955], ["O", 0.7469, 0.2482, 0.4291], ["O", 0.7124, 0.8681, 0.7849], ["La", 0.302, 0.4558, 0.5141], ["O", 0.7451, 0.6659, 0.7161], ["O", 0.66, 0.1318, 0.7623], ["O", 0.8882, 0.9645, 0.4315], ["O", 0.344, 0.0503, 0.9591], ["O", 0.2147, 0.7381, 0.4313], ["La", 0.4985, 0.0216, 0.5058], ["La", 0.2432, 0.5225, 0.7918], ["O", 0.4857, 0.5748, 0.5481], ["O", 0.405, 0.6472, 0.6527], ["O", 0.741, 0.506, 0.6057], ["Al", 0.7654, 0.0365, 0.7968], ["O", 0.7086, 0.1416, 0.5289], ["O", 0.8332, 0.3867, 0.6823], ["O", 0.6461, 0.6908, 0.8517], ["La", 0.7357, 0.9154, 0.7089], ["La", 0.6631, 0.5569, 0.9039], ["O", 0.2675, 0.7519, 0.8528], ["O", 0.9505, 0.1533, 0.977], ["O", 0.9966, 0.6623, 0.7815], ["O", 0.7522, 0.1225, 0.8442], ["O", 0.0131, 0.3375, 0.4292], ["La", 0.662, 0.6641, 0.5068], ["O", 0.1838, 0.657, 0.5441], ["O", 0.1304, 0.4438, 0.8539], ["O", 0.1551, 0.0521, 0.43], ["La", 0.9567, 0.5456, 0.5737], ["O", 0.0488, 0.8554, 0.9766], ["O", 0.0838, 0.3468, 0.54], ["La", 0.4175, 0.1658, 0.7491], ["O", 0.8233, 0.3681, 0.7711], ["O", 0.3318, 0.7896, 0.9465], ["Al", 0.8454, 0.2371, 0.6505], ["O", 0.4159, 0.8581, 0.4568], ["La", 0.0951, 0.8951, 0.7958], ["O", 0.8837, 0.7542, 0.5394], ["O", 0.7897, 0.4461, 0.5209], ["O", 0.3171, 0.9526, 0.7706], ["O", 0.6882, 0.5597, 0.4301], ["La", 0.257, 0.4374, 0.659], ["O", 0.27, 0.99, 0.6256]]}, "structure_after_r2scan": {"lattice_angstrom": [[8.708, 4.354, 0.0], [-4.354, 8.708, 0.0], [0.0, 0.0, 32.144]], "sites_fractional": [["Si", 0.015, 0.005, 0.4017], ["Si", 0.3033, 0.1003, 0.4053], ["Si", 0.1716, 0.3847, 0.4082], ["Si", 0.526, 0.5201, 0.4141], ["Si", 0.3707, 0.8033, 0.413], ["Si", 0.7328, 0.9025, 0.4121], ["Si", 0.5976, 0.2012, 0.4042], ["Si", 0.8838, 0.2959, 0.4], ["Si", 0.8149, 0.6032, 0.401], ["Si", 0.0906, 0.6932, 0.4013], ["C", 0.2455, 0.2487, 0.3727], ["C", 0.3474, 0.9482, 0.3731], ["C", 0.4514, 0.6573, 0.378], ["C", 0.5478, 0.3585, 0.3754], ["C", 0.6533, 0.045, 0.3751], ["C", 0.7572, 0.7565, 0.3725], ["C", 0.8494, 0.4498, 0.3688], ["C", 0.9501, 0.1492, 0.3695], ["C", 0.0528, 0.8498, 0.37], ["C", 0.1465, 0.541, 0.3724], ["Si", 0.1009, 0.2002, 0.3373], ["Si", 0.203, 0.9001, 0.3377], ["Si", 0.303, 0.5983, 0.3409], ["Si", 0.3981, 0.3037, 0.3402], ["Si", 0.5008, 0.9962, 0.3402], ["Si", 0.5996, 0.7047, 0.3408], ["Si", 0.6952, 0.4017, 0.3381], ["Si", 0.798, 0.0968, 0.3382], ["Si", 0.9012, 0.8024, 0.3374], ["Si", 0.0007, 0.4978, 0.3369], ["C", 0.15, 0.05, 0.3048], ["C", 0.45, 0.15, 0.3048], ["C", 0.35, 0.45, 0.3048], ["C", 0.65, 0.55, 0.3048], ["C", 0.55, 0.85, 0.3048], ["C", 0.85, 0.95, 0.3048], ["C", 0.75, 0.25, 0.3048], ["C", 0.05, 0.35, 0.3048], ["C", 0.95, 0.65, 0.3048], ["C", 0.25, 0.75, 0.3048], ["Si", 0.0, 0.0, 0.2709], ["Si", 0.3, 0.1, 0.2709], ["Si", 0.2, 0.4, 0.2709], ["Si", 0.5, 0.5, 0.2709], ["Si", 0.4, 0.8, 0.2709], ["Si", 0.7, 0.9, 0.2709], ["Si", 0.6, 0.2, 0.2709], ["Si", 0.9, 0.3, 0.2709], ["Si", 0.8, 0.6, 0.2709], ["Si", 0.1, 0.7, 0.2709], ["C", 0.25, 0.25, 0.2371], ["C", 0.35, 0.95, 0.2371], ["C", 0.45, 0.65, 0.2371], ["C", 0.55, 0.35, 0.2371], ["C", 0.65, 0.05, 0.2371], ["C", 0.75, 0.75, 0.2371], ["C", 0.85, 0.45, 0.2371], ["C", 0.95, 0.15, 0.2371], ["C", 0.05, 0.85, 0.2371], ["C", 0.15, 0.55, 0.2371], ["Si", 0.1, 0.2, 0.2032], ["Si", 0.2, 0.9, 0.2032], ["Si", 0.3, 0.6, 0.2032], ["Si", 0.4, 0.3, 0.2032], ["Si", 0.5, 1.0, 0.2032], ["Si", 0.6, 0.7, 0.2032], ["Si", 0.7, 0.4, 0.2032], ["Si", 0.8, 0.1, 0.2032], ["Si", 0.9, 0.8, 0.2032], ["Si", 1.0, 0.5, 0.2032], ["C", 0.15, 0.05, 0.1693], ["C", 0.45, 0.15, 0.1693], ["C", 0.35, 0.45, 0.1693], ["C", 0.65, 0.55, 0.1693], ["C", 0.55, 0.85, 0.1693], ["C", 0.85, 0.95, 0.1693], ["C", 0.75, 0.25, 0.1693], ["C", 0.05, 0.35, 0.1693], ["C", 0.95, 0.65, 0.1693], ["C", 0.25, 0.75, 0.1693], ["Si", 0.0, 0.0, 0.1355], ["Si", 0.3, 0.1, 0.1355], ["Si", 0.2, 0.4, 0.1355], ["Si", 0.5, 0.5, 0.1355], ["Si", 0.4, 0.8, 0.1355], ["Si", 0.7, 0.9, 0.1355], ["Si", 0.6, 0.2, 0.1355], ["Si", 0.9, 0.3, 0.1355], ["Si", 0.8, 0.6, 0.1355], ["Si", 0.1, 0.7, 0.1355], ["C", 0.25, 0.25, 0.1016], ["C", 0.35, 0.95, 0.1016], ["C", 0.45, 0.65, 0.1016], ["C", 0.55, 0.35, 0.1016], ["C", 0.65, 0.05, 0.1016], ["C", 0.75, 0.75, 0.1016], ["C", 0.85, 0.45, 0.1016], ["C", 0.95, 0.15, 0.1016], ["C", 0.05, 0.85, 0.1016], ["C", 0.15, 0.55, 0.1016], ["Si", 0.1002, 0.2009, 0.0678], ["Si", 0.2037, 0.902, 0.0662], ["Si", 0.3008, 0.6015, 0.0684], ["Si", 0.3999, 0.2986, 0.0689], ["Si", 0.4958, 0.9969, 0.0658], ["Si", 0.5979, 0.6991, 0.067], ["Si", 0.7019, 0.3965, 0.0688], ["Si", 0.8002, 0.0984, 0.068], ["Si", 0.9003, 0.8012, 0.0681], ["Si", 0.9992, 0.5021, 0.0687], ["C", 0.1528, 0.0555, 0.0322], ["C", 0.4478, 0.1524, 0.0342], ["C", 0.3504, 0.4498, 0.0359], ["C", 0.6533, 0.5447, 0.0356], ["C", 0.5425, 0.843, 0.0294], ["C", 0.8493, 0.9488, 0.0336], ["C", 0.7508, 0.2476, 0.0342], ["C", 0.047, 0.3542, 0.035], ["C", 0.9522, 0.652, 0.0342], ["C", 0.2532, 0.7479, 0.033], ["Si", 1.0, 0.0037, 0.0012], ["Si", 0.2967, 0.13, 0.9974], ["Si", 0.1952, 0.4135, 0.004], ["Si", 0.5072, 0.4795, 0.0042], ["Si", 0.3961, 0.7627, 0.9921], ["Si", 0.6991, 0.8962, 0.0006], ["Si", 0.6008, 0.191, 0.0019], ["Si", 0.9001, 0.2996, 0.0019], ["Si", 0.8019, 0.5991, 0.0037], ["Si", 0.1012, 0.708, 0.001], ["La", 0.3946, 0.7513, 0.713], ["O", 0.4935, 0.4446, 0.8879], ["O", 0.8938, 0.1238, 0.697], ["O", 0.0414, 0.0407, 0.5368], ["O", 0.2407, 0.2809, 0.9767], ["La", 0.4093, 0.7504, 0.5875], ["O", 0.4467, 0.3008, 0.6145], ["O", 0.6259, 0.2792, 0.7026], ["La", 0.2886, 0.5509, 0.8991], ["La", 0.94, 0.2435, 0.5034], ["O", 0.4294, 0.2266, 0.5301], ["La", 0.8451, 0.9569, 0.5781], ["La", 0.6724, 0.497, 0.6695], ["O", 0.1478, 0.5562, 0.9768], ["O", 0.6686, 0.8544, 0.4549], ["O", 0.5567, 0.339, 0.978], ["La", 0.9894, 0.2429, 0.8336], ["O", 0.4685, 0.5338, 0.4597], ["La", 0.8024, 0.5866, 0.7906], ["O", 0.0657, 0.2013, 0.6291], ["La", 0.2377, 0.1411, 0.5721], ["La", 0.2905, 0.9648, 0.893], ["O", 0.7516, 0.7429, 0.9771], ["O", 0.4486, 0.3052, 0.7978], ["La", 0.1309, 0.0123, 0.6742], ["La", 0.5226, 0.1063, 0.6478], ["O", 0.1187, 0.5475, 0.6383], ["O", 0.6179, 0.8559, 0.5564], ["O", 0.9243, 0.8918, 0.6438], ["O", 0.1518, 0.8145, 0.7152], ["La", 0.14, 0.8366, 0.5074], ["O", 0.9795, 0.0335, 0.778], ["O", 0.6535, 0.0464, 0.9777], ["O", 0.4886, 0.6419, 0.7718], ["Al", 0.7962, 0.2502, 0.7287], ["O", 0.2549, 0.3896, 0.4493], ["O", 0.3262, 0.1748, 0.6922], ["La", 0.5312, 0.8186, 0.8207], ["La", 0.0288, 0.5975, 0.7048], ["O", 0.7592, 0.1768, 0.6188], ["O", 0.4689, 0.6102, 0.9752], ["La", 0.5954, 0.236, 0.8512], ["O", 0.3234, 0.938, 0.539], ["O", 0.1275, 0.0467, 0.8527], ["O", 0.4526, 0.1511, 0.4292], ["La", 0.6451, 0.3363, 0.5663], ["O", 0.7989, 0.3866, 0.8654], ["O", 0.9522, 0.6497, 0.4283], ["O", 0.2553, 0.5143, 0.7237], ["O", 0.8494, 0.4516, 0.9777], ["O", 0.4832, 0.0265, 0.8582], ["O", 0.5616, 0.93, 0.6956], ["O", 0.7466, 0.2479, 0.4282], ["O", 0.7551, 0.8474, 0.7851], ["La", 0.3307, 0.4517, 0.5145], ["O", 0.7891, 0.6506, 0.7144], ["O", 0.7082, 0.1087, 0.7601], ["O", 0.8849, 0.9637, 0.4305], ["O", 0.3489, 0.0494, 0.9588], ["O", 0.218, 0.7365, 0.4306], ["La", 0.5294, 0.0154, 0.5055], ["La", 0.3119, 0.4943, 0.7932], ["O", 0.525, 0.5609, 0.5478], ["O", 0.4496, 0.6174, 0.6524], ["O", 0.7771, 0.4976, 0.6068], ["Al", 0.8103, 0.0153, 0.7959], ["O", 0.7422, 0.1373, 0.5281], ["O", 0.8823, 0.3768, 0.6842], ["O", 0.6952, 0.675, 0.8527], ["La", 0.7902, 0.8995, 0.7088], ["La", 0.6985, 0.5389, 0.9045], ["O", 0.3082, 0.7337, 0.8528], ["O", 0.9499, 0.1531, 0.9777], ["O", 0.0267, 0.6481, 0.7817], ["O", 0.7943, 0.1009, 0.8429], ["O", 0.0147, 0.3384, 0.4287], ["La", 0.7006, 0.6585, 0.51], ["O", 0.2214, 0.6556, 0.5457], ["O", 0.1738, 0.4247, 0.8532], ["O", 0.1541, 0.0521, 0.4295], ["La", 0.995, 0.5428, 0.5766], ["O", 0.047, 0.8543, 0.9775], ["O", 0.1174, 0.3448, 0.5423], ["La", 0.4661, 0.1331, 0.7499], ["O", 0.8597, 0.3502, 0.7717], ["O", 0.322, 0.7868, 0.9485], ["Al", 0.8999, 0.2302, 0.6513], ["O", 0.4062, 0.8765, 0.4554], ["La", 0.1331, 0.867, 0.7931], ["O", 0.9199, 0.7504, 0.5381], ["O", 0.8223, 0.4406, 0.5215], ["O", 0.3644, 0.9209, 0.7709], ["O", 0.6893, 0.5551, 0.4297], ["La", 0.2916, 0.4052, 0.6598], ["O", 0.3217, 0.9655, 0.6271]]}, "definitions": "The barrier for holes is the channel's valence edge less the insulator's, and that for electrons is the insulator's conduction edge less the channel's. By our own rule, the glass's valence edge passes over one filled level for every 20 anions, which in oxides usually puts it 0.2 to 0.7 eV under the highest, and with nitrogen can put it further. Its conduction edge passes over up to as many empty levels that are spread over fewer than ten atoms.", "run_times": ["r²SCAN and HSE06 on the channel's crystal in our DFT code (8 atoms): 9 s on 16 vCPUs (AMD EPYC).", "melt, quench and vibrations of the glass with PET-MAD, 6 runs (95 atoms): 807 to 944 s each on 4 vCPUs (Intel Xeon).", "r²SCAN relaxation of the glass in our DFT code, 6 runs (95 atoms): 131 to 1,472 s each on 16 vCPUs (AMD EPYC, Intel Xeon).", "levels of the glass in our DFT code, once with HSE06 and twice with dielectric-dependent PBE0, 6 runs (95 atoms): 270 to 1,296 s each on 16 vCPUs (AMD EPYC, Intel Xeon).", "melt and quench of the insulator on the channel with PET-MAD, 10 runs (225 atoms): 466 to 1,820 s each on 16 vCPUs (AMD EPYC, Intel Xeon).", "r²SCAN relaxation of the stack in our DFT code, 10 runs (225 atoms): 111 to 300 s each on 16 vCPUs (AMD EPYC, Intel Xeon)."]}